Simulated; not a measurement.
{"formula": "CsFeInH6", "space_group": "P312", "property": "band gap", "method": {"name": "HSE06, without phonons or spin–orbit coupling, but for the values that name the coupling", "program": "dft", "known_error": "In our tests on eight compounds of Cr, Fe, Co or Ni without moments, HSE06's gap was always wider than the measured one, by 0.5 to 2.3 eV, about as much as it lay above plain r²SCAN's."}, "notes": ["If this gap lies between the filled and the empty d levels of Fe, HSE06 may overstate it, since in pyrite it sets such levels over 1 eV farther apart than GW does (Zhang and Jiang, 2021, Front. Chem. 9, 747972).", "The remaining notes are on the crystal's structure and ground state.", "r²SCAN puts the magnetic metals Cr, Fe and Co too low in energy beside many of their compounds, so this crystal's energy above the hull may be too high."], "values": {"band_gap_eV": 2.99, "gap_type": "indirect", "valence_top_at": "K", "conduction_bottom_at": "Γ", "least_direct_gap_eV": 3.18, "least_direct_gap_at": "L", "band_gap_with_spin_orbit_eV": 2.96}, "structure": {"cell": {"a": 4.571, "c": 6.612}, "sites": [["Cs", "1a", 0, 0, 0], ["Fe", "1d", "1/3", "2/3", 0.5], ["In", "1f", "2/3", "1/3", 0.5], ["H", "6l", 0.0875, 0.3872, 0.3482]], "relaxed_in": "r²SCAN", "starting_structure": "a calculated one from the Alexandria database"}, "ground_state": {"method": "r²SCAN", "program": "dft", "energy_above_hull_meV_per_atom": 45, "band_gap_eV": 1.7, "magnetic_order": "none"}, "notes_on_the_results": {"notes": ["The gap with spin–orbit coupling is HSE06's, less the 0.03 eV that the coupling takes from the gap in r²SCAN on this structure."]}, "run_times": {"this_property": ["HSE06 single point with band energies (9 atoms, 81 k-points, bands at 6 k-points): 19 s on 16 vCPUs (Intel Xeon).", "r²SCAN+SOC single point with band energies (9 atoms, 81 k-points, with a search for the band edges over many further k-points): 10 s on 16 vCPUs (Intel Xeon).", "Together these used 7.7 vCPU-minutes.", "Of these, the runs added for a study of the band edges with spin–orbit coupling (methods run: r²SCAN+SOC) used 2.7 vCPU-minutes.", "A calculation may also rest on runs that weren't added for it."]}}